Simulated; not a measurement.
{"step": "CH4* → CH3* + H*", "face": "CoSi₂(110)", "about": "Part of a network of reactions for the thermal atomic layer deposition of CoSi2 on itself. The slab was cut from the crystal at rev-vdW-DF2's lattice (a = 5.349 Å), and is 7.6 Å thick, with its lowest 60% of atoms held and Co and Si outermost. In rev-vdW-DF2 its surface energy is 16% above that of the lowest face that was tried, (111), at chemical potentials midway between those of the film's equilibria with its two neighbouring solids. In rev-vdW-DF2's tests of this slab with Cl, CO and an adatom, a finer k-mesh than the energies' moved an energy of adsorption by up to 0.03 eV (1.8%), a wider cell (where the site was the same) by 0.02 eV (1.3%), and more held layers by 0.03 eV (1.8%), where the percentages are of those energies' mean size.", "method": "Plane-wave PAW DFT in our DFT code. rev-vdW-DF2 made the structures and vibrations, from starts that learned potentials proposed, and r²SCAN+rVV10, optB88-vdW and RPBE are single points on those structures. optB88-vdW is close kin to rev-vdW-DF2, so their agreement shows little, and RPBE has no dispersion, so it binds large fragments too weakly. A star marks what is adsorbed. Each fragment is alone in its cell on a clean face, where a film that grows is crowded and rough. Energies are electronic, with no zero-point energy unless they say so. The slab is Co30Si60, with its lowest 54 atoms held, in a cell of 1.21 nm² by 25 Å, with a dipole correction. Its k-mesh is 2×2 shifted for structures and 3×3 shifted for energies, which are extrapolated from a Gaussian smearing of 0.2 eV. Each energy had a search for lower electronic states. rev-vdW-DF2's also tested for a magnet, and the other methods have spin only where it found one. Wavenumbers are with the slab held still, so by the reduced mass the stretch of a bond to one of its atoms is too low, by up to about half where that atom is much the lighter. Reactants and products are each at their lowest found, and apart, from runs that aren't among those timed here. Free molecules and solids were relaxed in rev-vdW-DF2 too, in cells and meshes of their own, and each method has one cutoff for them and the slab. Atoms count as bonded within 1.22 times the sum of their covalent radii plus 0.1 Å, and hollows of different stacking aren't told apart.", "search": "The learned potential PET-MAD began 18 scans and 40 guesses with the bonds half made, and refined the lowest, which it also tried at 24 other places. Another learned potential climbed from 32 copies of the lowest tops. DFT tried 1 of the lowest paths, and a lower one may exist. Moves between sites and conformers are taken to be faster than the step. One calculator jumped between all these structures, which is the likely cause of any warning on its trajectory's energy.", "known_errors": ["Against 15 barriers of small molecules on Ru, Rh, Ir and NiAl, derived from measurements (three are those of functionals that match molecular beams, one of them RPBE), the mean absolute error was 0.41 eV (46% of the mean size) in rev-vdW-DF2, 0.50 (55%) in r²SCAN+rVV10, 0.35 (39%) in optB88-vdW and 0.16 (18%) in RPBE. On average rev-vdW-DF2 put the 7 from the gas 0.56 eV (77%) too low, the 5 splittings on the surface 0.29 eV (31%) too low and the 3 recombinations 0.28 eV (22%) too high. In rev-vdW-DF2, 29 differences between them of over 0.2 eV (0.87 on average) were 58% off, and 86% had the right sign. So rev-vdW-DF2 missed our pass mark (0.2 eV and 25%, with differences under 50% off and 85% right in sign). RPBE met it. Trends between faces are barely tested. No measured case had a halogen, a precursor or a large ligand, or was on Mo or a silicide.", "A random 162 steps were searched again on PET-MAD alone, about three times as hard and from another seed. In rev-vdW-DF2 its top was over 0.1 eV lower (about 14% of a typical barrier) in 24, and that much higher in 11. Only 10 of the lower ones were converged saddles that lead to the products, and those were at most 0.5 eV lower.", "As a test of the program alone, VASP made r²SCAN+rVV10 single points on the same structures for 1099 steps of smaller fragments without spin. Its barriers differed from our DFT code's by a mean 0.004 eV (0.6% of their mean size), and by at most 0.03."], "outcome": "The top is a saddle that was converged on DFT's forces, with a negative curvature along its mode. DFT relaxations from its two sides gave the structures before and after it. Those could stop at 0.05 eV/Å, so either may be a shelf and no true minimum.", "top_above_the_reactants_eV": {"rev-vdW-DF2": 0.96, "r²SCAN+rVV10": 0.97, "optB88-vdW": 1.03, "RPBE": 1.19, "range": "0.23 eV, 22% of their mean size (0.07 eV without RPBE)"}, "top_above_the_free_molecule_eV": {"rev-vdW-DF2": 0.82, "r²SCAN+rVV10": 0.78, "optB88-vdW": 0.85, "RPBE": 1.25, "range": "0.47 eV, 51% of their mean size (0.07 eV without RPBE)", "signs": "agree"}, "reaction_energy_eV": {"rev-vdW-DF2": 0.05, "r²SCAN+rVV10": -0.1, "optB88-vdW": 0.09, "RPBE": 0.35, "range": "0.45 eV, 305% of their mean size (0.19 eV without RPBE)", "signs": "differ"}, "rates": {"about": "By transition-state theory, at kT/h over the highest in free energy of the top and the two sides, with no tunnelling, diffusion or count of equivalent paths. Where two fragments meet, a constant is per site, and is to be multiplied by both coverages. The adsorbate's atoms vibrate harmonically on a rigid slab, with imaginary modes and those under 50 cm⁻¹ raised to that, which understates the entropy of what is loosely bound.", "°C": [200, 300, 400], "forward": {"rev-vdW-DF2_zero_point_change_to_the_top_eV": -0.1, "rev-vdW-DF2_prefactor_over_the_top_at_300_°C_per_s": "2.3e+10", "log10_rate_constant_per_s": {"rev-vdW-DF2": [1.2, 2.8, 3.9], "r²SCAN+rVV10": [1.2, 2.7, 3.8], "optB88-vdW": [0.5, 2.2, 3.4], "RPBE": [-1.2, 0.8, 2.2], "range": [2.4, 2.0, 1.7], "range_without_RPBE": [0.7, 0.6, 0.5]}}, "backward": {"rev-vdW-DF2_zero_point_change_to_the_top_eV": -0.03, "rev-vdW-DF2_prefactor_over_the_top_at_300_°C_per_s": "1.9e+13", "log10_rate_constant_per_s": {"rev-vdW-DF2": [3.9, 5.6, 6.8], "r²SCAN+rVV10": [2.2, 4.2, 5.6], "optB88-vdW": [3.6, 5.3, 6.6], "RPBE": [4.6, 6.2, 7.3], "range": [2.4, 2.0, 1.7], "range_without_RPBE": [1.7, 1.4, 1.2]}}, "from_the_gas": {"about": "Of an ideal gas that is trapped at every collision, and then either leaves or takes this step, on 15 sites a nm².", "collisions_per_site_and_s_at_10_Pa": [20000.0, 18000.0, 17000.0], "log10_chance_per_collision": {"rev-vdW-DF2": [-10.1, -8.6, -7.5], "r²SCAN+rVV10": [-9.6, -8.2, -7.2], "optB88-vdW": [-10.3, -8.8, -7.7], "RPBE": [-14.7, -12.4, -10.7], "range": [5.1, 4.2, 3.5], "range_without_RPBE": [0.7, 0.6, 0.5]}}}, "in_rev-vdW-DF2": {"apart": {"CH4*": "no bond to the slab", "CH3*": "C to 1 Si", "H*": "H to 1 Co and 1 Si"}, "along_the_path": {"before": {"eV_against_the_top_on_the_structures_mesh": -0.96, "parting_C1–H5_Å": 1.1, "bonded": "no bond to the slab"}, "top": {"eV_against_the_top_on_the_structures_mesh": 0.0, "parting_C1–H5_Å": 1.66, "bonded": "C to 1 Co; H to 1 Co and 1 Si"}, "after": {"eV_against_the_top_on_the_structures_mesh": -0.88, "parting_C1–H5_Å": 2.84, "bonded": "C to 1 Co and 1 Si; H to 1 Co and 1 Si"}}, "at_the_top": {"bonds_to_the_slab_Å": {"C1–Co(s)": [2.13], "H5–Co(s)": [1.53], "H5–Si(s)": [1.9]}, "own_bonds_Å": {"C1–H2": 1.09, "C1–H3": 1.1, "C1–H4": 1.1}, "bader_charge_e": -0.28, "bader_charges_e": {"C1": -0.2, "H2": 0.03, "H3": 0.01, "H4": 0.02, "H5": -0.13}, "work_function_eV": {"clean": 5.09, "with_it": 4.93}, "d_band_centre_of_the_bonded_atoms_when_clean_eV": -1.17, "largest_move_of_a_slab_atom_Å": 0.2, "wavenumbers_cm-1": "846i 103 112 160 383 468 794 835 1176 1402 1419 1799 2952 3037 3061", "structure_Å": "C1 0.00 0.00 2.33; H2 -0.92 -0.58 2.44; H3 -0.13 0.96 2.83; H4 0.85 -0.54 2.76; H5 0.89 0.90 1.24; Co(s) 0.17 0.03 0.20; Si(s) 0.84 2.33 0.00"}}, "notes": ["No barrier was sought between the gas and its adsorbed state."], "run_times": ["a search for a fragment's poses with the learned potential PET-MAD (95 atoms): 157 s on 16 vCPUs (AMD EPYC).", "a search for a step's saddles with the learned potential PET-MAD (95 atoms): 729 s on 16 vCPUs (Intel Xeon).", "rev-vdW-DF2 search for a saddle and its ends in our DFT code, with the learned potential PET-MAD choosing the steps (95 atoms): 688 s on 16 vCPUs (AMD EPYC).", "rev-vdW-DF2 relaxation of a slab in our DFT code (90 atoms): 25 s on 16 vCPUs (AMD EPYC).", "rev-vdW-DF2 single point on a slab in our DFT code, with a search for lower electronic states, 3 runs (90 to 95 atoms): 59 to 470 s each on 16 vCPUs (AMD EPYC, Intel Xeon).", "r²SCAN+rVV10 single point on a slab in our DFT code, with a search for lower electronic states, 2 runs (90 to 95 atoms): 126 to 132 s each on 16 vCPUs (AMD EPYC).", "optB88-vdW single point on a slab in our DFT code, with a search for lower electronic states, 2 runs (90 to 95 atoms): 101 to 154 s each on 16 vCPUs (AMD EPYC, Intel Xeon).", "RPBE single point on a slab in our DFT code, with a search for lower electronic states, 2 runs (90 to 95 atoms): 38 to 69 s each on 16 vCPUs (AMD EPYC, Intel Xeon).", "searches for saddles and their ends with a learned potential, and not DFT (95 atoms): 26 s on one shared H100.", "rev-vdW-DF2 force constants of an adsorbate by finite differences in our DFT code (95 atoms): 1,280 s on 16 vCPUs (Intel Xeon)."]}